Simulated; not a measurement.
{"material": "amorphous Sn₆₅In₂₁Ga₉Zn₅ oxide", "family": "amorphous oxide semiconductors", "design": {"base": "Sn", "second": "Zn", "second_percent": 5, "third": "Ga", "third_percent": 9, "fourth": "In", "fourth_percent": 21}, "nominal_atomic_percent": {"Ga": 3.21, "In": 7.5, "O": 64.29, "Sn": 23.21, "Zn": 1.79}, "method": "One cell of this glass, which learned potentials quenched from the melt and DFT then relaxed. One cell's values scatter about the glass's. Springs kept the hot anions from pairing. So fast a quench leaves more disorder than a real glass has, and the composition may really crystallise or unmix. VASP then calculated the cells in r²SCAN+rVV10 at one k-point, without spin. A cell counts as relaxed if no force is over 0.15 eV/Å. A learned potential proposes how the ions follow a strain or a field, and directions in which it slides are pinned. That can leave one cell's modulus a fifth too high. The moduli are Voigt's averages, an upper bound. Neighbours are counted within 1.32 times the cation's usual distance to its three nearest anions, and their means are over the cations. The mean bond length averages each kind of bond's median. The formation energy is from the elements' crystals and molecules, whose runs had their own cutoff and k-meshes, with no correction. The electrons' responses are plain r²SCAN's. The spectrum is of independent electrons on a finer mesh, with the empty bands raised by HSE06's shift. Tauc's line is fitted where α is 30,000 to 200,000 per cm, and no gap is given where it ends well below the cells' lowest transitions. The index is at 633 nm, from ε∞ in a finite field, with that spectrum's dispersion.", "check_against_measurements": {"summary": "Against measurements on dense films and bulk glasses of oxides and oxynitrides, this method's mean error, and its root-mean-square error in a change, were: density 1% low and 5% (45 cases); Young's modulus 18% low and 21% (29 cases); index 1% high and 3% (34 cases); dielectric constant κ 3% low and 37% (76 cases); Tauc gap 13% low and 23% (31 cases, and 1 with no value). Over amorphous materials of all sorts, they were 1% high and 2% for 50 bond lengths, and 1% high and 13% for 53 coordination numbers. No formation energy or thermal conductivity was compared.", "properties": {"density": {"bar": "met", "least_change_taken_as_resolved": "12%"}, "Young's modulus": {"bar": "missed, with an error in a change of 21% (23% among films), against a bar of 11% and 64% for predicting no change", "least_change_taken_as_resolved": "26%"}, "refractive index": {"bar": "missed, with an error in a change of 4.1% among films, against a bar of 3.5% and 19% for predicting no change", "least_change_taken_as_resolved": "7%"}, "dielectric constant κ": {"bar": "missed, with an error in a change of 37% (45% among films), against a bar of 15% and 90% for predicting no change", "least_change_taken_as_resolved": "57%"}, "mean bond length": {"bar": "missed, with an error in a change of 2.7% among films, against a bar of 2% and 22% for predicting no change", "least_change_taken_as_resolved": "4%"}, "mean coordination number": {"bar": "missed, with an error in a change of 13% (15% among films), against a bar of 10% and 69% for predicting no change", "least_change_taken_as_resolved": "17%"}}}, "atoms_in_the_cell": {"Ga": 3, "In": 9, "O": 66, "Sn": 23, "Zn": 2}, "density_g_per_cm3": 6.516, "youngs_modulus_gpa": 112.581, "mean_coordination": 5.568, "mean_bond_length_angstrom": 2.066, "formation_energy_ev_per_atom": -1.772, "bulk_modulus_gpa": 122.25, "shear_modulus_gpa": 41.804, "failures": [], "structure_from_the_learned_potential": {"cubic_cell_side_angstrom": 10.955, "positions_angstrom": {"Ga": [[2.885, 4.964, 1.332], [0.489, 6.912, 2.206], [9.44, 9.011, 2.405]], "In": [[7.196, 9.054, 5.265], [4.234, 7.98, 3.271], [1.563, 0.124, 7.732], [0.084, 3.703, 2.777], [1.865, 9.013, 10.571], [7.376, 7.374, 8.729], [5.475, 6.117, 6.178], [7.917, 6.43, 3.776], [3.815, 2.405, 7.949]], "O": [[6.124, 4.584, 10.586], [1.019, 0.155, 4.403], [3.245, 9.677, 7.327], [8.638, 0.401, 8.751], [9.88, 4.951, 10.267], [5.628, 0.317, 7.956], [0.371, 8.785, 2.674], [5.542, 8.157, 1.585], [0.773, 9.072, 6.529], [2.569, 1.604, 6.496], [1.054, 5.206, 1.619], [9.181, 3.7, 1.511], [0.661, 2.609, 0.986], [4.05, 6.997, 7.415], [8.135, 8.447, 3.519], [6.946, 4.636, 4.858], [6.908, 1.858, 0.486], [9.202, 10.853, 3.142], [6.202, 10.74, 2.168], [7.71, 6.836, 10.672], [3.813, 6.125, 0.215], [1.227, 10.763, 0.71], [4.428, 1.891, 4.407], [10.809, 0.947, 6.754], [8.849, 9.438, 0.748], [1.539, 5.828, 6.43], [5.74, 2.877, 6.873], [9.274, 1.04, 0.399], [10.401, 6.593, 7.873], [6.356, 10.06, 10.168], [0.551, 7.46, 0.207], [8.331, 1.641, 6.027], [2.492, 1.345, 9.255], [2.404, 1.271, 2.565], [3.125, 7.455, 4.992], [5.329, 2.36, 9.51], [5.35, 7.372, 9.562], [4.243, 4.723, 5.166], [9.584, 6.822, 2.097], [6.251, 10.779, 5.056], [10.106, 2.269, 4.048], [9.072, 9.866, 5.924], [3.786, 9.62, 10.006], [3.203, 3.383, 0.37], [0.645, 6.283, 4.065], [0.417, 9.968, 9.198], [3.532, 9.936, 3.831], [9.645, 3.902, 6.523], [6.418, 8.525, 7.243], [1.876, 4.942, 9.489], [1.735, 3.637, 4.16], [4.332, 4.47, 8.289], [7.022, 5.689, 1.989], [6.951, 5.64, 7.624], [3.08, 9.039, 1.492], [9.493, 4.895, 4.083], [7.223, 2.357, 3.436], [10.797, 2.384, 9.106], [3.298, 6.076, 2.797], [4.86, 3.91, 2.222], [6.002, 7.34, 4.586], [2.007, 7.544, 8.885], [7.926, 2.826, 8.92], [9.096, 7.105, 5.784], [9.003, 8.681, 8.833], [4.234, 0.952, 0.664]], "Sn": [[10.514, 5.658, 5.86], [0.416, 6.202, 9.583], [4.946, 9.948, 0.717], [6.309, 3.998, 8.554], [8.523, 3.283, 4.811], [5.821, 6.508, 0.478], [9.945, 8.487, 7.098], [9.641, 10.251, 10.138], [4.966, 9.39, 8.4], [5.464, 3.53, 4.038], [8.704, 5.562, 0.854], [5.167, 2.885, 0.544], [3.523, 6.068, 9.156], [9.469, 2.132, 7.692], [1.85, 10.232, 2.666], [2.395, 1.758, 4.522], [10.027, 0.424, 4.954], [2.365, 7.908, 6.783], [7.872, 0.912, 2.006], [2.266, 1.542, 0.359], [6.839, 0.96, 9.504], [10.023, 2.872, 10.809], [2.473, 5.555, 4.576]], "Zn": [[6.334, 1.155, 6.316], [5.027, 0.165, 3.679]]}}, "structure_relaxed_by_dft": {"cubic_cell_side_angstrom": 10.955, "positions_angstrom": {"Ga": [[2.882, 4.96, 1.329], [0.484, 6.911, 2.205], [9.437, 9.018, 2.407]], "In": [[7.194, 9.051, 5.274], [4.241, 7.979, 3.282], [1.57, 0.129, 7.726], [0.081, 3.688, 2.77], [1.864, 9.018, 10.569], [7.386, 7.364, 8.726], [5.481, 6.1, 6.181], [7.915, 6.431, 3.775], [3.808, 2.424, 7.955]], "O": [[6.135, 4.579, 10.595], [1.017, 0.155, 4.404], [3.249, 9.679, 7.325], [8.637, 0.408, 8.745], [9.888, 4.948, 10.277], [5.634, 0.314, 7.956], [0.371, 8.786, 2.682], [5.539, 8.157, 1.582], [0.77, 9.059, 6.528], [2.573, 1.614, 6.498], [1.047, 5.194, 1.62], [9.16, 3.684, 1.513], [0.651, 2.608, 0.973], [4.057, 6.997, 7.409], [8.129, 8.448, 3.525], [6.942, 4.64, 4.868], [6.912, 1.863, 0.482], [9.2, 10.861, 3.143], [6.213, 10.749, 2.159], [7.715, 6.819, 10.666], [3.822, 6.117, 0.212], [1.225, 10.764, 0.715], [4.428, 1.892, 4.407], [10.815, 0.952, 6.758], [8.857, 9.409, 0.732], [1.535, 5.82, 6.435], [5.746, 2.893, 6.875], [9.274, 1.03, 0.398], [10.396, 6.589, 7.877], [6.366, 10.059, 10.172], [0.563, 7.452, 0.214], [8.333, 1.646, 6.033], [2.496, 1.346, 9.252], [2.404, 1.28, 2.561], [3.108, 7.462, 4.987], [5.327, 2.358, 9.506], [5.356, 7.369, 9.559], [4.235, 4.727, 5.155], [9.574, 6.814, 2.095], [6.278, 10.788, 5.04], [10.095, 2.266, 4.046], [9.08, 9.866, 5.923], [3.794, 9.609, 10.008], [3.203, 3.381, 0.355], [0.637, 6.285, 4.069], [0.42, 9.976, 9.195], [3.532, 9.94, 3.838], [9.649, 3.908, 6.529], [6.425, 8.522, 7.243], [1.886, 4.942, 9.491], [1.723, 3.637, 4.174], [4.344, 4.484, 8.296], [7.008, 5.684, 1.998], [6.964, 5.633, 7.627], [3.078, 9.037, 1.495], [9.491, 4.893, 4.079], [7.224, 2.372, 3.437], [10.805, 2.388, 9.105], [3.29, 6.083, 2.795], [4.851, 3.902, 2.222], [5.993, 7.334, 4.586], [2.004, 7.546, 8.883], [7.945, 2.839, 8.934], [9.085, 7.1, 5.788], [8.997, 8.691, 8.827], [4.235, 0.948, 0.661]], "Sn": [[10.513, 5.655, 5.859], [0.416, 6.197, 9.586], [4.949, 9.95, 0.72], [6.318, 3.995, 8.563], [8.52, 3.288, 4.822], [5.825, 6.51, 0.477], [9.941, 8.485, 7.096], [9.637, 10.249, 10.131], [4.974, 9.392, 8.399], [5.463, 3.534, 4.04], [8.694, 5.551, 0.859], [5.165, 2.882, 0.542], [3.527, 6.08, 9.157], [9.474, 2.139, 7.693], [1.85, 10.236, 2.669], [2.397, 1.761, 4.522], [10.028, 0.424, 4.959], [2.371, 7.911, 6.783], [7.874, 0.934, 2.015], [2.262, 1.544, 0.352], [6.839, 0.957, 9.504], [10.005, 2.868, 10.802], [2.466, 5.558, 4.576]], "Zn": [[6.32, 1.159, 6.308], [5.034, 0.17, 3.674]]}}, "run_times": ["melt and quench on the learned potential PET-MAD-S 1.6 (with VASP's single points, to correct its pressure), 6 runs (98 to 103 atoms): 2,033 to 4,518 s each on 16 vCPUs (AMD EPYC, Intel Xeon).", "r²SCAN+rVV10 relaxation in VASP, 6 runs (98 to 103 atoms): 761 to 3,738 s each on 16 vCPUs (AMD EPYC, Intel Xeon).", "r²SCAN response to a field in VASP, 4 runs (98 to 101 atoms): 1,260 to 3,021 s each on 16 vCPUs (AMD EPYC, Intel Xeon).", "r²SCAN+rVV10 force constants in VASP, 4 runs (98 to 101 atoms): 1,374 to 2,293 s each on 16 vCPUs (AMD EPYC, Intel Xeon).", "r²SCAN+rVV10 elastic constants in VASP, 6 runs (98 to 103 atoms): 2,222 to 3,362 s each on 16 vCPUs (AMD EPYC, Intel Xeon).", "HSE06 levels in VASP, 4 runs (98 to 101 atoms): 219 to 424 s each on 16 vCPUs (AMD EPYC, Intel Xeon).", "r²SCAN optical spectrum in VASP, 4 runs (98 to 101 atoms): 1,421 to 2,327 s each on 16 vCPUs (AMD EPYC)."]}